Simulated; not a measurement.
{"formula": "Bi", "space_group": "Pm-3m", "property": "orbital make-up of the electronic states", "method": {"name": "r²SCAN+rVV10, with Löwdin's projections of the states", "program": "our DFT code", "known_error": "In our tests on 61 crystals, our DFT code and VASP agreed within 0.05 eV on a centre and 1 point on a share nine times in ten, but another choice of orbitals often changes a share by 10 to 60% of itself, and typically moves a centre by 0.1 eV, or by 0.3 for an early metal's d and 0.7 for a metal's p."}, "notes": ["Our DFT code projects the states on free atoms' orbitals, made orthogonal by Löwdin's method, and our own script averages over energy, so counts and shares are approximate.", "A shell's centre is the mean energy of the middle 80% of its filled states, over all its element's atoms, and its marks are the means around their 10% and 90% points. Its count includes its share of the bonds, so a formally empty shell has one too.", "Energies are from the Fermi level, and states are counted down to −17 eV. A shell may have gaps between its marks, so its centre is a mean and needn't be a level. Weight in a distant band can pull a mark far out, and the centre too.", "Densities of states are of both spins, and are converged to about 5%, except beside narrow peaks and in dips. Those at the Fermi level are averaged over about 0.1 eV, so beside a steep edge they take in its tail.", "The rest of the states lies in shells that aren't named, such as most elements' outer s, or in no orbital, as between the atoms.", "These states are calculated without spin–orbit coupling, which would split Bi 6p.", "The remaining notes are on the crystal's structure and ground state.", "A measured crystal that otherwise matches it is reported with a distortion to a lower symmetry, which the calculated one lacks."], "values": {"filled_shells": {"Bi 6s": {"electrons_per_atom": 1.9, "centre_eV": -10.82, "lower_mark_eV": -12.7, "upper_mark_eV": -6.4}, "Bi 6p": {"electrons_per_atom": 3.1, "centre_eV": -2.61, "lower_mark_eV": -7.2, "upper_mark_eV": -0.6}}, "states_at_the_fermi_level_per_eV_per_atom": 0.52, "mean_states_per_eV_per_atom_in_ranges_from_the_fermi_level": {"−1.5 to 0 eV": 0.58, "−0.3 to 0 eV": 0.54, "0 to 0.3 eV": 0.51, "0 to 1.5 eV": 0.5}, "shares_at_the_fermi_level_percent": {"Bi 6p": 90, "Bi 6s": 8, "the rest": 2}, "states_at_the_fermi_level_per_eV_per_atom_of_its_element": {"Bi 6s": 0.043, "Bi 6p": 0.47}}, "structure": {"cell": {"a": 3.233}, "sites": [["Bi", "1a", 0, 0, 0]], "relaxed_in": "r²SCAN+rVV10", "starting_structure": "a calculated one from the Alexandria database"}, "ground_state": {"method": "r²SCAN+rVV10", "program": "our DFT code", "energy_above_hull_meV_per_atom": 53, "magnetic_order": "none"}, "notes_on_the_results": {"notes": ["Within 1.5 eV of the Fermi level the density of states, per eV and atom and averaged over about 0.1 eV, is highest (0.69) at the lower end of that range. Within 1.5 eV of the Fermi level it is lowest (0.48) at +1.45 eV.", "The remaining notes are on the crystal's structure and ground state.", "The crystal's relaxation began in space group Pmma with 2 atoms in the primitive cell, and ended within 0.03 Å of the higher symmetry of space group Pm-3m.", "The crystal lies 53 meV per atom above another structure of this formula, a measured one (COD 9009658) in space group R-3m."]}, "run_times": {"this_property": ["Our DFT code, r²SCAN+rVV10 single point with density of states (1 atom, 11×11×11 k-mesh, 20×20×20 k-mesh for the density of states): 5 s on 4 vCPUs (AMD EPYC)."]}}